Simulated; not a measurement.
{"formula": "InAs", "space_group": "F-43m", "property": "a dopant's or impurity's charge states, levels and formation energy", "of": {"defect": "interstitial Co"}, "series": ["Guests between the atoms in InAs (F-43m)", "Co between the atoms in different crystals"], "results": {"r²SCAN+rVV10": {"method": {"name": "r²SCAN+rVV10 supercell at one k-point, searched from several starting structures in PBEsol, corrected for its size, and set against HSE06's band edges, with the energies of the states that are stable or nearly so from a larger supercell of 128 atoms at four k-points", "program": "VASP 6.6.1 for the supercells and the alignment of the band edges, and our DFT code for the host's permittivities, gap in HSE06 and competing phases, with our own scripts for the search, the relaxations and the size correction", "known_error": "As it's run here, against 10 measured levels of interstitials (all in Si or Ge), this method was 0.08 eV off on average, or 7% of the gap (18% at worst), where guessing mid-gap is 27% off. Any that it didn't find in the gap (2) count as at its edge. That passed our mark. For impurities of all sorts it missed our pass mark in Ge, since it lacked over a fifth of the levels and it often mistook the change from one guest to another: 29 levels were 24% of the gap off on average, and mostly too high. The tests of the method as it's run here weren't blind: the calculation, and our rules for which values count, were refined after results on those cases had been seen, though nothing was fitted to them. Formation energies were checked only for 8 interstitial 3d metals in Si, and were 0.43 eV (16%) from measured ones on average, and mostly too low.", "formation_energies": "They are VASP's, all lowered by 0.05 eV, which is our DFT code's difference from it on single points at a charge of +1, each with its own elements. That is because VASP's PAW files here are lighter."}, "values": {"host_band_gap_in_HSE06_eV": 0.43, "stable_charges": [2, 1, 0], "further_charges_may_be_stable": true, "transition_levels": [{"charges": "+2/+1", "above_valence_band_eV": 0.06, "below_conduction_band_eV": 0.36}, {"charges": "+1/0", "above_valence_band_eV": null, "below_conduction_band_eV": null}], "formation_energy_with_fermi_level_at_valence_band_top_eV": {"+3": 1.85, "+2": 1.2, "+1": 1.26, "0": null}, "formation_energy_with_fermi_level_in_mid_gap_eV": 1.47, "growth_for_these_energies": {"favours_the_defect": "most", "chemical_potentials_from_elements_at_0_K_eV": {"Co": 0.0}, "in_equilibrium_with": ["elemental Co"]}, "unpaired_electrons": {"+2": 3, "+1": 2}}, "bader_charges": {"method": "Bader's partition of r²SCAN+rVV10's density in our DFT code, on VASP's structures and spins, in units of e. They are usually much smaller than formal charges.", "by_the_cell's_charge": {"+2": {"guest": 0.53, "nearest_neighbours": [{"element": "In", "count": 1, "mean_charge": 0.83, "in_the_perfect_crystal": 0.84}, {"element": "As", "count": 4, "mean_charge": -0.87, "in_the_perfect_crystal": -0.84}]}, "+1": {"guest": 0.33, "nearest_neighbours": [{"element": "In", "count": 3, "mean_charge": 0.83, "in_the_perfect_crystal": 0.84}, {"element": "As", "count": 3, "mean_charge": -0.88, "in_the_perfect_crystal": -0.84}]}}}, "second_code": {"method": "Our DFT code repeated the stable states in r²SCAN+rVV10 as single points on VASP's structures and spins, with its own PAW files and its own energies of the elements. It then searched each for a lower electronic state, with the spin free and the atoms held. The structures, the band edges, any change in a larger supercell and any hydrogen-like estimate are taken from the first calculation, so those aren't checked.", "levels_above_valence_band": {"(+2/+1)": {"VASP_eV": 0.06, "dft_eV": 0.1, "difference_as_percent_of_the_gap": 8.4}}, "formation_energy_from_the_elements_in_mid_gap": {"VASP_eV": 1.52, "dft_eV": 1.47, "difference_as_percent": -3.3}, "search_by_charge": {"+2": "It found no state more than 0.05 eV lower.", "+1": "It found no state more than 0.05 eV lower."}}}, "HSE06": {"method": {"name": "HSE06 supercell at one k-point, with the atoms relaxed from where r²SCAN+rVV10 left them after a search in PBEsol, and corrected for its size, with r²SCAN+rVV10's changes of energy in a larger supercell of 128 atoms at four k-points", "program": "Our DFT code, after the semilocal runs in VASP 6.6.1, with our own scripts for the search, the relaxations and the size correction", "known_error": "As it's run here, against 9 measured levels of interstitials (all in Si or Ge), this method was 0.13 eV off on average, or 12% of the gap (28% at worst), where guessing mid-gap is 26% off. Any that it didn't find in the gap (2) count as at its edge. That missed our pass mark, since it lacked over a fifth of the levels. It gave no value for 1 more. For impurities of all sorts it missed our pass mark in Ge, since it lacked over a fifth of the levels and it often mistook the change from one guest to another: 30 levels were 24% of the gap off on average, and mostly too high. The tests of the method as it's run here weren't blind: the calculation, and our rules for which values count, were refined after results on those cases had been seen, though nothing was fitted to them."}, "values": {"host_band_gap_eV": 0.43, "stable_charges": [2, 1, 0], "further_charges_may_be_stable": true, "transition_levels": [{"charges": "+2/+1", "above_valence_band_eV": 0.18, "below_conduction_band_eV": 0.25}, {"charges": "+1/0", "above_valence_band_eV": null, "below_conduction_band_eV": null}], "capture_of_a_carrier": {"check_of_the_relaxation_energy": {"method": "r²SCAN+rVV10 in VASP, on its own structures, corrected for each cell's size", "in_the_first_supercell_at_one_k_point_eV": 0.12, "in_128_atoms_with_four_k_points_eV": 0.21}, "doubt": "In r²SCAN+rVV10 a larger supercell with four k-points makes the relaxation energy 75% higher. Neither cell's value is known to be right. This capture's own is the first cell's, so it and the distance, Huang–Rhys factor, barrier and emission that go with it can't be trusted. The zero-phonon line doesn't depend on it.", "charge_before": 2, "captures": "electron", "zero_phonon_line_eV": 0.25, "relaxation_energy_eV": 0.16, "mean_phonon_energy_meV": 21, "huang_rhys_factor": null, "classical_barrier_to_nonradiative_capture_eV": null, "emission_peak_if_radiative_eV": null, "emission_width_at_300_K_eV": null}}}, "DD-RSH-CAM": {"method": {"name": "DD-RSH-CAM supercell at one k-point, with the atoms relaxed from where r²SCAN+rVV10 left them after a search in PBEsol, and also from where the other hybrid did, and corrected for its size, with r²SCAN+rVV10's changes of energy in a larger supercell of 128 atoms at four k-points", "program": "Our DFT code, after the semilocal runs in VASP 6.6.1, with our own scripts for the search, the relaxations and the size correction", "known_error": "As it's run here, against 9 measured levels of interstitials (all in Si or Ge), this method was 0.23 eV off on average, or 20% of the gap (54% at worst), and mostly too high, where guessing mid-gap is 26% off. Any that it didn't find in the gap (2) count as at its edge. That missed our pass mark, since it lacked over a fifth of the levels. It gave no value for 1 more. For impurities of all sorts it missed our pass mark in Ge, since it lacked over a fifth of the levels and it often mistook the change from one guest to another: 30 levels were 23% of the gap off on average, and mostly too high. The tests of the method as it's run here weren't blind: the calculation, and our rules for which values count, were refined after results on those cases had been seen, though nothing was fitted to them."}, "values": {"host_band_gap_eV": 0.53, "stable_charges": null, "transition_levels": [{"charges": "+2/+1", "above_valence_band_eV": null, "below_conduction_band_eV": null}, {"charges": "+1/0", "above_valence_band_eV": null, "below_conduction_band_eV": null}]}}}, "agreement": "The functionals r²SCAN+rVV10 and HSE06 agree that this defect can turn positive (a donor level), and that it is stable at a charge of +2, +1 and 0. A level counts here however deep it is, and needn't dope the crystal. Further charges may be stable in each. The defect has no settled list of charges in DD-RSH-CAM. The one level that can be compared is (+2/+1): r²SCAN+rVV10 and HSE06 put it 14% and 42% of the way up their gaps, and differ by 28% of the gap. Levels that aren't settled in r²SCAN+rVV10, HSE06 and DD-RSH-CAM are left out of this comparison, and may differ more. These results aren't independent: the hybrids start from r²SCAN+rVV10's structures and spins, or from each other's, and try no other charge, and r²SCAN+rVV10 takes HSE06's band edges.", "formation_energy_from_the_elements_in_mid_gap": {"about": "The guest comes from its element at 0 K, and any atom that it replaces returns to its own, so no compound limits their chemical potentials. The Fermi level is in the middle of HSE06's gap, and each method has its own lowest charge there. The elements have r²SCAN's structures and magnetic orders in each method, but for weak moments and moves worth under 0.05 eV, and any change that r²SCAN found in a larger supercell is added in each. Unless it's noted otherwise, the r²SCAN and rev-vdW-DF2 values are VASP's, shifted by our DFT code's difference from it on single points in r²SCAN. The HSE06 value comes from the same code and supercells as its levels, with no dispersion forces. The rev-vdW-DF2 value comes from single points in VASP on r²SCAN's structures and spins, at each charge within 0.5 eV of the lowest in r²SCAN. HSE06's and rev-vdW-DF2's formation energies haven't been checked against measurements. The charge in mid-gap is +1 in r²SCAN+rVV10, +2 in rev-vdW-DF2.", "r²SCAN+rVV10": {"program": "VASP, shifted towards our DFT code", "charge": 1, "energy_eV": 1.47}, "HSE06": {"no_value": "It isn't settled in this method."}, "rev-vdW-DF2": {"program": "VASP, shifted towards our DFT code", "charge": 2, "energy_eV": 1.87}, "agreement": {"on_the_sign": "they agree", "spread_eV": 0.4, "spread_as_percent_of_the_mean_size": 24}}, "explaining_quantities": {"about": "These are for the first supercell, and the charges that came out stable, except those whose energy is only an estimate. Each functional relaxes from the last one's structure, and stops once it's predicted to gain under 8 meV more (16 in r²SCAN, after its first step), so distances may be a few hundredths of an Å off its own minimum, or still the last one's. One k-point can split bonds that should be equal, by as much as 6% for a soft centre in a narrow gap, and so a splitting of that size doesn't show a real distortion. A guest's move off its site may be false too. Orbitals are Kohn–Sham ones at the supercell's one k-point, which misses the band edges, and count from that functional's own valence-band top with no correction for the cell's charge, so they aren't transition levels. The nearest atoms needn't all be bonded.", "host_band_edges_on_r²SCAN+rVV10's_structure_with_the_mean_potentials_aligned": {"r²SCAN+rVV10": {"valence_band_top_eV": 0.0, "conduction_band_bottom_eV": 0.13}, "HSE06": {"valence_band_top_eV": -0.16, "conduction_band_bottom_eV": 0.26}}, "host_static_permittivity_in_HSE06_principal_values": [14.7, 14.7, 14.7], "r²SCAN+rVV10": {"moments_and_shares": "within VASP's atomic spheres", "by_charge": {"+2": {"nearest_atoms_Å": {"As": [2.54, 2.54, 2.59, 2.62], "In": [3.04, 3.12, 3.13, 3.16]}, "largest_move_of_a_host_atom_Å": 0.12, "the_cell's_moment_μB": 3, "moment_on_the_guest_μB": 2.19, "highest_filled_orbital": {"eV": -0.13, "percent_on_the_guest": 3}, "lowest_empty_orbital": {"eV": 0.23, "percent_on_the_guest": 48}}, "+1": {"nearest_atoms_Å": {"As": [2.43, 2.43, 2.52], "In": [2.77, 2.78, 2.8]}, "largest_move_of_a_host_atom_Å": 0.17, "the_cell's_moment_μB": 2, "moment_on_the_guest_μB": 1.85, "highest_filled_orbital": {"eV": -0.1, "percent_on_the_guest": 4}, "lowest_empty_orbital": {"eV": 1.33, "percent_on_the_guest": 65}}}}, "HSE06": {"moments_and_shares": "Hirshfeld's and Voronoi's, in our DFT code", "by_charge": {"+2": {"nearest_atoms_Å": {"As": [2.54, 2.55, 2.6, 2.63], "In": [3.08, 3.14, 3.15, 3.18]}, "largest_move_of_a_host_atom_Å": 0.13, "the_cell's_moment_μB": 3, "moment_on_the_guest_μB": 2.46, "highest_filled_orbital": {"eV": -0.2, "percent_on_the_guest": 1}, "lowest_empty_orbital": {"eV": 1.32, "percent_on_the_guest": 59}}, "+1": {"nearest_atoms_Å": {"As": [2.48, 2.48, 2.56], "In": [2.79, 2.8, 2.81]}, "largest_move_of_a_host_atom_Å": 0.16, "the_cell's_moment_μB": 2, "moment_on_the_guest_μB": 1.91, "highest_filled_orbital": {"eV": -0.17, "percent_on_the_guest": 1}, "lowest_empty_orbital": {"eV": 1.89, "percent_on_the_guest": 3}}}}, "DD-RSH-CAM": {"moments_and_shares": "Hirshfeld's and Voronoi's, in our DFT code", "by_charge": {"+2": {"is_settled": false, "nearest_atoms_Å": {"As": [2.58, 2.58, 2.63, 2.65], "In": [3.09, 3.16, 3.16, 3.18, 3.2]}, "largest_move_of_a_host_atom_Å": 0.14, "the_cell's_moment_μB": 3, "moment_on_the_guest_μB": 2.77, "highest_filled_orbital": {"eV": -0.19, "percent_on_the_guest": 0}, "lowest_empty_orbital": {"eV": 1.67, "percent_on_the_guest": 16}}}}}, "structure": {"host": {"relaxed_in": "r²SCAN+rVV10", "relaxed_by": "our DFT code", "cell": {"a": 6.082}, "sites": [["In", "4a", 0, 0, 0], ["As", "4c", 0.25, 0.25, 0.25]], "starting_structure": "a measured one from the Crystallography Open Database"}, "defect_in_r²SCAN+rVV10": {"supercell_vectors_Å": [[9.123, 0.0, -9.123], [0.0, 9.123, -9.123], [9.123, 9.123, 0.0]], "the_16_nearest_atoms_from_the_guest_by_charge_Å": {"+2": [["As", -1.52, 1.39, 1.49], ["As", 1.48, 1.38, -1.54], ["As", 1.45, -1.59, 1.45], ["As", -1.47, -1.57, -1.49], ["In", -0.02, 3.04, -0.03], ["In", 3.12, -0.09, -0.03], ["In", -0.03, -0.08, 3.13], ["In", -3.15, -0.08, -0.02], ["In", -0.01, -0.08, -3.18], ["In", -0.02, -3.25, -0.02], ["As", 1.52, 4.47, 1.51], ["As", -1.56, 4.47, -1.56], ["As", 4.55, 1.44, 1.51], ["As", 1.52, 1.44, 4.56], ["As", -4.59, 1.44, -1.56], ["As", -1.57, 1.45, -4.61]], "+1": [["As", -1.96, -1.02, -1.02], ["As", 1.0, -1.03, 1.96], ["As", 1.05, 2.03, -1.06], ["In", 2.69, 0.49, 0.42], ["In", -0.42, 0.5, -2.7], ["In", -0.46, -2.72, 0.46], ["As", -2.0, 2.07, 1.99], ["In", -0.5, 0.54, 3.51], ["In", -3.51, 0.54, 0.49], ["In", -0.47, 3.58, 0.46], ["As", 1.08, -4.12, -1.1], ["As", 4.13, -1.06, -1.1], ["As", 1.09, -1.06, -4.15], ["In", 2.59, -2.56, -2.6], ["As", 4.11, 2.02, 1.98], ["As", -1.99, 2.02, -4.12]]}}}, "notes": {"on all the methods": ["Charges from +3 to −1 were calculated, in a supercell of 54 atoms whose images lie 12.9 Å apart. There, at one mean-value k-point, away from Γ, VASP relaxed 55 defect structures with PBEsol, and then, with r²SCAN+rVV10, the best at each charge that the defect held. A relaxation stops, often at its first step in the second functional, once it is predicted to gain under 4 meV more in the first or 8 meV in the second (16 after its first step), and that gain is counted. One that runs out of steps may have up to 50 meV left. The size correction (after Kumagai and Oba) uses a static permittivity of 14.7, from our DFT code's perturbation theory with HSE06. Of the structures in PBEsol, 16 began from random places, at charges of +2 and +1. Where PBEsol left other forms near the best there, the lowest few were relaxed in r²SCAN+rVV10 too. Last, eight in PBEsol began from the best structure of a nearby charge. That stage found no clearly lower state that is counted. Since the first supercell's size can decide between close structures, four more of them, at charges of +2 and +1, were relaxed in r²SCAN+rVV10 in a larger one too. No clearly lower state came of that.", "Only its likeliest places and some random ones were calculated, so a lower one may have been missed.", "A guest that takes a host atom's site, and leaves that atom between the others, can count as this defect too, but the search often misses such forms. The values aren't compared with those of the two as separate defects, which may cost less.", "Only the nearest neighbours are listed, so longer bonds may be left out.", "Every value leaves out spin–orbit coupling, which in r²SCAN+rVV10 narrows the host's gap by 0.11 eV (80%).", "The host was relaxed with its symmetry kept. On a coarser k-mesh that both codes took, VASP's gap with the supercell's PAW files differs from our DFT code's in HSE06 by −0.006 eV (−1.5%), and in DD-RSH-CAM by −0.042 eV (−7.8%). The conduction-band bottom is set by our DFT code's gap, so depths below it from VASP's cells would change by as much against VASP's own.", "DD-RSH-CAM's share of exact exchange comes from the electronic permittivity in HSE06, since r²SCAN nearly closes the gap, and wasn't made self-consistent. Fitted to the screening in the random-phase approximation on r²SCAN's bands, its inverse range is 1.17 Å⁻¹.", "Spin–orbit coupling closes the host's gap in r²SCAN, or nearly does, and may invert its bands, so that gap's change may understate how far the edges move.", "The search can still miss a lower structure. In 91 settled defects of a random sample, twelve further random starting structures at each charge that they held lowered the least energy at some Fermi level by over 0.1 eV in 11, in r²SCAN's first supercell. The median of those falls was 0.4 eV (17% of the gap), and the largest 1.9 eV. Counting unstable charges too, 27 of 424 states fell by over 0.1 eV. This record's values include no such further random structures.", "To scale any error here, 0.1 eV is 23% of this crystal's gap in HSE06. The tests and other runs of ours that the methods' notes cite mostly used earlier builds of the programs."], "on r²SCAN+rVV10": ["Aligned by the mean electrostatic potential, HSE06's valence-band top lies 0.16 eV below r²SCAN+rVV10's, and its conduction-band bottom 0.14 eV above r²SCAN+rVV10's, whose gap is 0.13 eV with the supercell's settings. Unless it is said below, a deep level stays put while those edges move, so its depth changes by that edge's shift.", "With r²SCAN+rVV10, VASP also relaxed the states that are stable or nearly so in a larger supercell, of 128 atoms whose images lie 17.2 Å apart, and corrected them likewise. That changed their energies by −0.04 eV at +2 and +0.04 eV at +1. In that cell they and the perfect crystal were last relaxed with four k-points in place of one, which by itself changed their energies by up to 0.02 eV. The results include those changes, while the structures are the first cell's. Any other charge takes the change of the nearest one that was repeated. Counting from the valence-band top, the first cell alone gave (+1/0) not settled.", "The level (+1/0) isn't given: a further electron may well be held like the one before it, but this method can't show how deeply. It isn't known whether the defect can turn negative.", "At a charge of +2, with three unpaired electrons and 82% of the atoms' spin on one Co, it has 4 As at 2.54 to 2.62 Å and 1 In at 3.04 Å. At a charge of +1, with two unpaired electrons and 96% of the atoms' spin on one Co, it has 3 As at 2.43 to 2.52 Å and 3 In at 2.77 to 2.80 Å.", "Where Co has a partly filled d or f shell, its levels are less sure, since r²SCAN misplaces such a shell. At a charge of +3 a state with two unpaired electrons lay lowest in PBEsol, but had some of its charge in a band. So the one that was kept, with four unpaired electrons, may be an excited state, and that charge more stable than it seems. That near the valence-band top, and at so high a charge, (+2/+1) may not lie in the gap at all, given the error of the correction for the cell's size.", "These further numbers aren't settled. By r²SCAN+rVV10's own states, at +3, +2, +1, 0 and −1, (+1/0) lies 0.80 eV inside the conduction band.", "These numbers aren't settled, and are only for information. With the Fermi level at the valence-band top, the formation energy came out at 1.68 eV or less at a charge of 0. A bound isn't a run's energy, but that of the next charge with a weakly bound carrier added.", "With the Fermi level at the valence-band top, the formation energy is 4.09 eV at a charge of −1. By these runs that charge is never stable, and in a larger cell the defect may not keep it.", "At a charge of +3, where it isn't stable, the last carriers may be the band's own, which only so small a cell holds near the defect. The level (+2/+1) lies inside r²SCAN's own valence band, and would leave the gap if it moved with that edge to HSE06's.", "The chemical potentials rest on energies at 0 K in r²SCAN+rVV10, by our DFT code, of the elements, the host and any competing phases, each relaxed within its symmetry and searched for lower magnetic states in small cells. Those phases were picked from lists of known and predicted crystals by earlier calculations and learned potentials' estimates, so one may have been missed. Unmeasured cells that seem to be only the host with a little of the guest weren't counted."], "on HSE06": ["Our DFT code then relaxed the perfect cell and six of the defect's structures in HSE06, on the same lattice but without dispersion forces. The perfect cell's atoms hardly moved. The valence-band top is the perfect cell's highest level, moved by HSE06's step from its k-point to the true top, and the gap of 0.4 eV is HSE06's by our DFT code.", "At each structure's end our DFT code searched for a lower electronic state, with the net spin free. The atoms were held in that search, so it can miss a state that is lower only once they have moved. For the states that count it found none more than 0.03 eV lower.", "With r²SCAN+rVV10, VASP also relaxed the states that are stable or nearly so in a larger supercell, of 128 atoms whose images lie 17.2 Å apart, and corrected them likewise. That changed their energies by −0.04 eV at +2 and +0.04 eV at +1. In that cell they and the perfect crystal were last relaxed with four k-points in place of one, which by itself changed their energies by up to 0.02 eV. HSE06 wasn't run in that cell, and its energies at those charges are given the same changes. Any other charge takes the change of the nearest one that was repeated.", "As the Fermi level rises through the gap, the defect's charge goes from +2 to +1, then 0. (+2/+1) lies 0.18 eV above the valence-band top and 0.25 eV below the conduction-band bottom. (+1/0) isn't settled: at a charge of 0, a further electron may well be held like the one before it, but this method can't show by how much. It isn't known whether the defect can turn negative.", "Counting from the valence-band top, the study from r²SCAN+rVV10's energies, in the same gap, has (+2/+1) at 0.06 eV; (+1/0) not settled.", "At a charge of +2, with three unpaired electrons and 82% of the atoms' spin on one Co, it has 4 As at 2.54 to 2.63 Å and 1 In at 3.08 Å. At a charge of +1, with two unpaired electrons and 95% of the atoms' spin on one Co, it has 3 As at 2.48 to 2.56 Å and 3 In at 2.80 Å.", "In HSE06 some of the charge is in a band at a charge of +3, so that state is left out.", "The defect's own relaxation in HSE06 gained 0.03 eV at +2, 0.04 eV at +1, 0.06 eV at 0 and 0.05 eV at −1.", "At a charge of +2 the defect can capture an electron from the conduction-band bottom, which frees 0.25 eV. The atoms then move, by 3.3 amu^½ Å in mass-weighted distance, and give 0.16 eV to phonons. By the forces that set off that motion, the phonons' mean energy is 21 meV. Any error in HSE06's gap passes into these energies. This isn't the light of a transition within Co's own d or f shells, which wasn't calculated. This hybrid's light, as it's calculated here, wasn't checked against measurement. In r²SCAN+rVV10 a larger supercell with four k-points makes the relaxation energy 75% higher. Neither cell's value is known to be right. This capture's own is the first cell's, so it and the distance, Huang–Rhys factor, barrier and emission that go with it can't be trusted. The zero-phonon line doesn't depend on it.", "Where Co has a partly filled d or f shell, its levels are less sure, since its starting structures and spins come from semilocal functionals, and a hybrid too can misplace such a shell. That near the valence-band top, and at so high a charge, (+2/+1) may not lie in the gap at all, given the error of the correction for the cell's size.", "These further numbers aren't settled. By HSE06's own states, at +3, +2, +1, 0 and −1, (+1/0) lies 1.25 eV inside the conduction band."], "on DD-RSH-CAM": ["Our DFT code then relaxed the perfect cell and seven of the defect's structures in DD-RSH-CAM, on the same lattice but without dispersion forces. The perfect cell's atoms hardly moved. The valence-band top is the perfect cell's highest level, moved by DD-RSH-CAM's step from its k-point to the true top, and the gap of 0.5 eV is DD-RSH-CAM's by our DFT code. DD-RSH-CAM's share of exact exchange falls from 100% at short range to 8% at long range, which is the inverse of the crystal's electronic permittivity, and is half way between at 0.4 Å.", "At each structure's end our DFT code searched for a lower electronic state, with the net spin free. The atoms were held in that search, so it can miss a state that is lower only once they have moved. For the states that count it found none more than 0.03 eV lower.", "At a charge of +1 the defect was also relaxed from the structure and spin that it has in HSE06, which gave no clearly lower state that it holds tightly.", "With r²SCAN+rVV10, VASP also relaxed the states that are stable or nearly so in a larger supercell, of 128 atoms whose images lie 17.2 Å apart, and corrected them likewise. That changed their energies by −0.04 eV at +2 and +0.04 eV at +1. In that cell they and the perfect crystal were last relaxed with four k-points in place of one, which by itself changed their energies by up to 0.02 eV. DD-RSH-CAM wasn't run in that cell, and its energies at those charges are given the same changes. Any other charge takes the change of the nearest one that was repeated.", "As the Fermi level rises through the gap, the defect's charge seems to go from +2 to +1, then 0. (+2/+1) isn't settled: at a charge of +1, a further electron may well be held like the one before it, but this method can't show by how much. (+1/0) isn't settled: at a charge of +1, a further electron may well be held like the one before it, but this method can't show by how much. It isn't known whether the defect can turn negative.", "Counting from the valence-band top, the study from r²SCAN+rVV10's energies, in HSE06's gap of 0.4 eV, has (+2/+1) at 0.06 eV; (+1/0) not settled. That puts (+2/+1) 0.36 eV below HSE06's conduction-band bottom.", "At a charge of +2, with three unpaired electrons and 92% of the atoms' spin on one Co, it has 4 As at 2.58 to 2.65 Å and 1 In at 3.09 Å.", "In DD-RSH-CAM some of the charge is in a band at a charge of +3, so that state is left out.", "The defect's own relaxation in DD-RSH-CAM gained 0.06 eV at +2, 0.18 eV at +1, 0.25 eV at 0 and 0.12 eV at −1.", "Where Co has a partly filled d or f shell, its levels are less sure, since its starting structures and spins come from semilocal functionals, and a hybrid too can misplace such a shell.", "These further numbers aren't settled. By DD-RSH-CAM's own states, at +3, +2, +1, 0 and −1, (+2/+1) lies 0.49 eV inside the conduction band, and (+1/0) lies 1.32 eV inside the conduction band. The energy of so spread an electron depends on the cell. At its one k-point, the perfect crystal's lowest empty level lies 1.49 eV above the conduction-band bottom, and the electron gains up to 0.14 eV by exchange with itself."]}, "run_times": ["HSE06 single point, with a search for lower states, in our DFT code (54 atoms): 18 s on one H200.", "HSE06 relaxation, with a search for lower states, in our DFT code (54 atoms): 15 s on one H200.", "HSE06 band edges of the host in our DFT code (2 atoms): 5 s on 16 vCPUs (AMD EPYC).", "HSE06 relaxation, with a search for lower states, in our DFT code, 7 runs (55 atoms): 1,723 to 11,258 s each on 8 vCPUs (AMD EPYC, Intel Xeon).", "DD-RSH-CAM single point, with a search for lower states, in our DFT code (54 atoms): 18 s on one H200.", "DD-RSH-CAM relaxation, with a search for lower states, in our DFT code (54 atoms): 13 s on one H200.", "DD-RSH-CAM band edges of the host in our DFT code (2 atoms): 7 s on 16 vCPUs (AMD EPYC).", "DD-RSH-CAM relaxation, with a search for lower states, in our DFT code, 7 runs (55 atoms): 4,987 to 18,445 s each on 8 vCPUs (AMD EPYC, Intel Xeon).", "HSE06 single point, with a search for lower states, in our DFT code (55 atoms): 2,319 s on 8 vCPUs (Intel Xeon).", "HSE06 single point of a reference in our DFT code (2 atoms): 239 s on 8 vCPUs (AMD EPYC).", "r²SCAN+rVV10 single point, with a search for lower states, in our DFT code, 3 runs (54 to 55 atoms): 58 to 666 s each on 8 vCPUs (AMD EPYC, Intel Xeon).", "r²SCAN+rVV10 single point of a reference in our DFT code (2 atoms): 22 s on 8 vCPUs (AMD EPYC)."]}